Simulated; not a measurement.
{"formula": "C28H32B2N8O2S4U", "space_group": "P-1", "property": "electric field gradients and quadrupole couplings", "method": {"name": "r²SCAN+rVV10", "program": "dft", "known_error": "In our tests on 74 crystals, 83 quadrupole couplings of various elements lay typically 10% from the measured ones, and within 25% four times in five, though small ones can be far off."}, "notes": ["The gradients are for atoms at rest. Vzz is the tensor's principal value of largest size. A coupling is the size of eQVzz/h, for the isotope's tabulated quadrupole moment Q (Stone, IAEA, INDC(NDS)-0833, 2021). A site's number counts its element's sites in the structure's order. The gradients are calculated with harder PAW data than usual, which can change the gradients at elements other than U by about a tenth.", "Spin–orbit coupling is left out, which can move the gradients at and beside U. In our tests it moved some heavy elements' by next to nothing, and Bi's in Bi₂Se₃ by over half.", "Our tests had no ²H, and no ¹⁴N in a molecule. Where water or a CH₃, NH₃ or NH₄ group turns, a measured coupling is an average, and can be far smaller.", "The remaining notes are on the crystal's structure and ground state.", "With spin–orbit coupling a gap in r²SCAN+rVV10 is usually too narrow, so it needn't be nearer the real one than the gap without."], "caution": "Some of these results are doubtful; see the notes after them.", "structure": {"cell": {"a": 7.455, "b": 8.505, "c": 13.089, "alpha": 83.58, "beta": 79.43, "gamma": 79.69}, "sites": [["N", "2i", 0.1146, 0.9873, 0.3004], ["N", "2i", 0.1586, 0.8669, 0.7015], ["N", "2i", 0.2824, 0.5361, 0.9769], ["N", "2i", 0.3272, 0.6614, 0.8213], ["H", "2i", 0.1217, 0.6808, 0.6133], ["H", "2i", 0.1184, 0.5577, 0.1246], ["H", "2i", 0.1372, 0.5637, 0.4447], ["H", "2i", 0.1406, 0.3999, 0.615], ["H", "2i", 0.2249, 0.1368, 0.3871], ["H", "2i", 0.2408, 0.3121, 0.934], ["H", "2i", 0.248, 0.786, 0.2258], ["H", "2i", 0.2723, 0.373, 0.1069], ["H", "2i", 0.2977, 0.7918, 0.3535], ["H", "2i", 0.296, 0.469, 0.736], ["H", "2i", 0.3589, 0.5517, 0.1199], ["H", "2i", 0.3644, 0.4832, 0.2918], ["H", "2i", 0.3955, 0.9172, 0.2471], ["H", "2i", 0.3853, 0.1662, 0.6305], ["H", "2i", 0.3785, 0.9086, 0.5217], ["H", "2i", 0.4178, 0.8972, 0.7582], ["U", "1a", 0, 0, 0], ["B", "2i", 0.3548, 0.7928, 0.7285], ["C", "2i", 0.049, 1.0029, 0.7333], ["C", "2i", 0.0608, 0.7913, 0.6476], ["C", "2i", 0.1088, 0.1189, 0.3539], ["C", "2i", 0.2426, 0.4591, 0.4523], ["C", "2i", 0.2453, 0.3692, 0.5477], ["C", "2i", 0.2563, 0.5024, 0.0894], ["C", "2i", 0.2742, 0.8623, 0.2809], ["C", "2i", 0.2663, 0.4316, 0.9075], ["C", "2i", 0.2934, 0.5101, 0.8112], ["C", "2i", 0.3192, 0.6764, 0.9239], ["C", "2i", 0.3733, 0.4136, 0.3659], ["C", "2i", 0.3832, 0.2372, 0.5564], ["C", "2i", 0.4845, 0.8045, 0.53], ["C", "2i", 0.4877, 0.7202, 0.6282], ["O", "2i", 0.079, 0.1567, 0.0512], ["S", "2i", 0.1015, 0.1434, 0.8032], ["S", "2i", 0.3563, 0.8375, 0.9812]], "relaxed_in": "r²SCAN+rVV10", "starting_structure": "a measured one from the Crystallography Open Database"}, "values": {"sites": {"N1": {"Vzz_1e21_V_per_m2": -5.29, "asymmetry": 0.1, "isotope": "14N", "quadrupole_coupling_size_MHz": 2.61, "highest_NQR_line_MHz": 2.02}, "N2": {"Vzz_1e21_V_per_m2": 4.06, "asymmetry": 0.23, "isotope": "14N", "quadrupole_coupling_size_MHz": 2.01, "highest_NQR_line_MHz": 1.62}, "N3": {"Vzz_1e21_V_per_m2": -5.23, "asymmetry": 0.09, "isotope": "14N", "quadrupole_coupling_size_MHz": 2.58, "highest_NQR_line_MHz": 2.0}, "N4": {"Vzz_1e21_V_per_m2": 4.1, "asymmetry": 0.21, "isotope": "14N", "quadrupole_coupling_size_MHz": 2.03, "highest_NQR_line_MHz": 1.63}, "H1": {"Vzz_1e21_V_per_m2": 2.86, "asymmetry": 0.09, "isotope": "2H", "quadrupole_coupling_size_MHz": 0.198, "highest_NQR_line_MHz": 0.153}, "H2": {"Vzz_1e21_V_per_m2": 2.59, "asymmetry": 0.09, "isotope": "2H", "quadrupole_coupling_size_MHz": 0.179, "highest_NQR_line_MHz": 0.138}, "H3": {"Vzz_1e21_V_per_m2": 2.76, "asymmetry": 0.06, "isotope": "2H", "quadrupole_coupling_size_MHz": 0.191, "highest_NQR_line_MHz": 0.146}, "H4": {"Vzz_1e21_V_per_m2": 2.76, "asymmetry": 0.05, "isotope": "2H", "quadrupole_coupling_size_MHz": 0.191, "highest_NQR_line_MHz": 0.145}, "H5": {"Vzz_1e21_V_per_m2": 2.79, "asymmetry": 0.11, "isotope": "2H", "quadrupole_coupling_size_MHz": 0.193, "highest_NQR_line_MHz": 0.15}, "H6": {"Vzz_1e21_V_per_m2": 2.78, "asymmetry": 0.11, "isotope": "2H", "quadrupole_coupling_size_MHz": 0.192, "highest_NQR_line_MHz": 0.149}, "H7": {"Vzz_1e21_V_per_m2": 2.63, "asymmetry": 0.09, "isotope": "2H", "quadrupole_coupling_size_MHz": 0.182, "highest_NQR_line_MHz": 0.14}, "H8": {"Vzz_1e21_V_per_m2": 2.61, "asymmetry": 0.09, "isotope": "2H", "quadrupole_coupling_size_MHz": 0.181, "highest_NQR_line_MHz": 0.14}, "H9": {"Vzz_1e21_V_per_m2": 2.61, "asymmetry": 0.08, "isotope": "2H", "quadrupole_coupling_size_MHz": 0.18, "highest_NQR_line_MHz": 0.139}, "H10": {"Vzz_1e21_V_per_m2": 2.84, "asymmetry": 0.09, "isotope": "2H", "quadrupole_coupling_size_MHz": 0.197, "highest_NQR_line_MHz": 0.152}, "H11": {"Vzz_1e21_V_per_m2": 2.64, "asymmetry": 0.08, "isotope": "2H", "quadrupole_coupling_size_MHz": 0.182, "highest_NQR_line_MHz": 0.14}, "H12": {"Vzz_1e21_V_per_m2": 2.8, "asymmetry": 0.07, "isotope": "2H", "quadrupole_coupling_size_MHz": 0.193, "highest_NQR_line_MHz": 0.148}, "H13": {"Vzz_1e21_V_per_m2": 2.58, "asymmetry": 0.08, "isotope": "2H", "quadrupole_coupling_size_MHz": 0.178, "highest_NQR_line_MHz": 0.137}, "H14": {"Vzz_1e21_V_per_m2": 2.72, "asymmetry": 0.05, "isotope": "2H", "quadrupole_coupling_size_MHz": 0.188, "highest_NQR_line_MHz": 0.144}, "H15": {"Vzz_1e21_V_per_m2": 2.74, "asymmetry": 0.07, "isotope": "2H", "quadrupole_coupling_size_MHz": 0.189, "highest_NQR_line_MHz": 0.145}, "H16": {"Vzz_1e21_V_per_m2": 1.78, "asymmetry": 0.05, "isotope": "2H", "quadrupole_coupling_size_MHz": 0.123, "highest_NQR_line_MHz": 0.094}, "U": {"Vzz_1e21_V_per_m2": 84.7, "asymmetry": 0.13, "Vzz_axis": "towards a neighbouring O"}, "B": {"Vzz_1e21_V_per_m2": -1.82, "asymmetry": 0.75, "isotope": "11B", "quadrupole_coupling_size_MHz": 1.79, "highest_NQR_line_MHz": 0.974}, "C1": {"Vzz_1e21_V_per_m2": -1.03, "asymmetry": 0.75}, "C2": {"Vzz_1e21_V_per_m2": -2.7, "asymmetry": 0.14}, "C3": {"Vzz_1e21_V_per_m2": -3.02, "asymmetry": 0.1}, "C4": {"Vzz_1e21_V_per_m2": 3.58, "asymmetry": 0.22}, "C5": {"Vzz_1e21_V_per_m2": 3.41, "asymmetry": 0.24}, "C6": {"Vzz_1e21_V_per_m2": 3.92, "asymmetry": 0.06}, "C7": {"Vzz_1e21_V_per_m2": 3.94, "asymmetry": 0.12}, "C8": {"Vzz_1e21_V_per_m2": -3.21, "asymmetry": 0.05}, "C9": {"Vzz_1e21_V_per_m2": -2.71, "asymmetry": 0.12}, "C10": {"Vzz_1e21_V_per_m2": -1.1, "asymmetry": 0.72}, "C11": {"Vzz_1e21_V_per_m2": 3.43, "asymmetry": 0.21}, "C12": {"Vzz_1e21_V_per_m2": 3.78, "asymmetry": 0.13}, "C13": {"Vzz_1e21_V_per_m2": 3.54, "asymmetry": 0.17}, "C14": {"Vzz_1e21_V_per_m2": 4.61, "asymmetry": 0.37}, "O": {"Vzz_1e21_V_per_m2": -0.154, "asymmetry": 0.93, "isotope": "17O", "quadrupole_coupling_size_MHz": 0.095, "highest_NQR_line_MHz": 0.025}, "S1": {"Vzz_1e21_V_per_m2": 21.3, "asymmetry": 0.4, "isotope": "33S", "quadrupole_coupling_size_MHz": 35.8, "highest_NQR_line_MHz": 18.4}, "S2": {"Vzz_1e21_V_per_m2": 21.2, "asymmetry": 0.43, "isotope": "33S", "quadrupole_coupling_size_MHz": 35.5, "highest_NQR_line_MHz": 18.3}}}, "ground_state": {"method": "r²SCAN+rVV10", "program": "dft", "energy_above_hull_meV_per_atom": 216, "magnetic_order": "none"}, "notes_on_the_results": {"notes": ["Where the asymmetry is near 1, Vzz's sign and axis say little.", "The remaining notes are on the crystal's structure and ground state.", "In our tests on crystals of molecules, so narrow a gap in r²SCAN+rVV10 was typically 25 to 40% narrower than HSE06's, which may itself be too narrow."]}, "run_times": {"this_property": ["r²SCAN+rVV10 single point with electric field gradients (77 atoms, 60 k-points, 800 eV cutoff): 3.0 min on 16 vCPUs (AMD EPYC)."]}}